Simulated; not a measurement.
{"formula": "KNa3Al4Si4O16", "space_group": "P6_3", "property": "spin–orbit splittings at the band edges", "method": {"name": "r²SCAN with spin–orbit coupling", "program": "dft", "known_error": "In our tests on 11 semiconductors with no atom heavier than tellurium, r²SCAN's split-off energies were typically 5% under the measured ones (in Carrier and Wei, arXiv:cond-mat/0403409), while its gaps are usually too narrow, and its spin splittings have had only one test against measurement (Sakano et al., arXiv:1205.3005)."}, "notes": ["The bands, and so the gap, were made self-consistent with spin–orbit coupling, with no atom moved.", "Coordinates of k are in the reciprocal axes of the conventional cell.", "The remaining notes are on the crystal's structure and ground state.", "The gap in r²SCAN is typically 20 to 30% too narrow, by our tests."], "structure": {"cell": {"a": 9.956, "c": 8.391}, "sites": [["K", "2a", 0, 0, 0.0027], ["Na", "6c", 0.0046, 0.4472, 0.4961], ["Al", "2b", "1/3", "2/3", 0.2979], ["Al", "6c", 0.0881, 0.3313, 0.8092], ["Si", "2b", "1/3", "2/3", 0.6951], ["Si", "6c", 0.0888, 0.3322, 0.1806], ["O", "2b", "1/3", "2/3", 0.5034], ["O", "6c", 0.0149, 0.309, 0.0029], ["O", "6c", 0.0443, 0.7794, 0.8066], ["O", "6c", 0.0617, 0.7772, 0.1752], ["O", "6c", 0.1575, 0.5112, 0.2335], ["O", "6c", 0.1687, 0.5256, 0.7578]], "relaxed_in": "r²SCAN", "starting_structure": "a calculated one from the Materials Project"}, "values": {"r²SCAN_gap_without_the_coupling_eV": 5.35, "r²SCAN_gap_with_the_coupling_eV": 5.35, "valence_top_at": "near k = (0.17, 0.33, 0)", "conduction_bottom_at": "Γ", "valence_spin_splitting_meV": 0, "conduction_spin_splitting_meV": 0, "conduction_spin_splitting_coefficient_α_eV_Å": "under 0.05"}, "ground_state": {"method": "r²SCAN", "program": "dft", "energy_above_hull_meV_per_atom": 0, "magnetic_order": "none"}, "notes_on_the_results": {"notes": ["Without the coupling, neither edge is a threefold level that lies clear of the other bands, so no split-off energy is given.", "Spins at the valence edge: the band's two branches lie within 1 meV of each other. The edge lies 0.121 Å⁻¹ from M, where time reversal makes them meet, and 3.4 meV higher than the band there. That is more than the splitting, so the edge has been moved by something else, and no linear coefficient describes it.", "Spins at the conduction edge: the band's two branches lie within 1 meV of each other. Near Γ they have no splitting that is linear in k, or one with a coefficient under 0.05 eV Å."]}, "run_times": {"this_property": ["r²SCAN+SOC single point with band energies (56 atoms, 3×3×3 k-mesh, with a search for the band edges over many further k-points): 2.5 min on 16 vCPUs (AMD EPYC)."]}}